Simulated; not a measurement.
{"formula": "BaCo2Ga3Al6", "space_group": "P6/mmm", "property": "orbital make-up of the electronic states", "method": {"name": "r²SCAN, with Löwdin's projections of the states", "program": "our DFT code", "known_error": "In our tests on 61 crystals, our DFT code and VASP agreed within 0.05 eV on a centre and 1 point on a share nine times in ten, but another choice of orbitals often changes a share by 10 to 60% of itself, and typically moves a centre by 0.1 eV, or by 0.3 for an early metal's d and 0.7 for a metal's p."}, "notes": ["Our DFT code projects the states on free atoms' orbitals, made orthogonal by Löwdin's method, and our own script averages over energy, so counts and shares are approximate.", "A shell's centre is the mean energy of the middle 80% of its filled states, over all its element's atoms, and its marks are the means around their 10% and 90% points. Its count includes its share of the bonds, so a formally empty shell has one too.", "Energies are from the Fermi level, and states are counted down to −12 eV, or −17 for Ba 5p, Ga 4s, Ga 4p and Al 3p. A shell may have gaps between its marks, so its centre is a mean and needn't be a level. Weight in a distant band can pull a mark far out, and the centre too.", "Densities of states are of both spins, and are converged to about 5%, except beside narrow peaks and in dips. Those at the Fermi level are averaged over about 0.1 eV, so beside a steep edge they take in its tail.", "The rest of the states lies in shells that aren't named, such as most elements' outer s, or in no orbital, as between the atoms. Most metals' empty p shells aren't projected on, so their neighbours' counts and shares take in part of that weight.", "The empty d shell of Ba is projected on for the shares, and not for the counts.", "The d shell of Ba is wide enough to take in part of the neighbours' states, so its weight at the Fermi level can be too high.", "These states are calculated without spin–orbit coupling, which would split Ba 5p.", "The remaining notes are on the crystal's structure and ground state.", "r²SCAN puts the magnetic metals Cr, Fe and Co too low in energy beside many of their compounds, so one that has been made can seem unstable, most of all where that element is among its competing phases."], "structure": {"cell": {"a": 7.89, "c": 3.933}, "sites": [["Ba", "1a", 0, 0, 0], ["Co", "2c", "1/3", "2/3", 0], ["Ga", "3f", 0.5, 0, 0], ["Al", "6m", 0.216, 0.432, 0.5]], "relaxed_in": "r²SCAN", "starting_structure": "a calculated one from the Open Quantum Materials Database"}, "values": {"filled_shells": {"Ba 5p": {"electrons_per_atom": 5.9, "centre_eV": -13.9, "lower_mark_eV": -14.1, "upper_mark_eV": -12.8}, "Co 3d": {"electrons_per_atom": 8.1, "centre_eV": -2.07, "lower_mark_eV": -3.7, "upper_mark_eV": -0.9}, "Ga 4s": {"electrons_per_atom": 1.1, "centre_eV": -6.93, "lower_mark_eV": -10.0, "upper_mark_eV": -3.0}, "Ga 4p": {"electrons_per_atom": 2.2, "centre_eV": -4.01, "lower_mark_eV": -8.0, "upper_mark_eV": -1.3}, "Al 3p": {"electrons_per_atom": 2.2, "centre_eV": -3.55, "lower_mark_eV": -8.8, "upper_mark_eV": -0.7}}, "states_at_the_fermi_level_per_eV_per_atom": 0.14, "mean_states_per_eV_per_atom_in_ranges_from_the_fermi_level": {"−1.5 to 0 eV": 0.51, "−0.3 to 0 eV": 0.19, "0 to 0.3 eV": 0.13, "0 to 1.5 eV": 0.34}, "shares_at_the_fermi_level_percent": {"Al 3p": 40, "Co 3d": 25, "Ga 4p": 12, "Ba 5d": 10, "Ga 4s": 6, "the rest": 8}, "states_at_the_fermi_level_per_eV_per_atom_of_its_element": {"Ba 5d": 0.16, "Co 3d": 0.21, "Ga 4s": 0.033, "Ga 4p": 0.067, "Al 3p": 0.11}}, "ground_state": {"method": "r²SCAN", "program": "our DFT code", "energy_above_hull_meV_per_atom": 65, "magnetic_order": "none"}, "notes_on_the_results": {"notes": ["Within 1.5 eV of the Fermi level the density of states, per eV and atom and averaged over about 0.1 eV, is highest (0.89) at −1.10 eV. Within 1.5 eV of the Fermi level it is lowest (0.12) at +0.20 eV."]}, "run_times": {"this_property": ["Our DFT code, r²SCAN single point with density of states, 2 runs (12 atoms, 225 k-points, 1,700-point k-mesh for the density of states): 14 to 16 s each on 16 vCPUs (AMD EPYC).", "Of these, the runs added for the analysis of the shells (methods run: r²SCAN) used 4.3 vCPU-minutes.", "Of these, the runs added for the analysis of the Fermi level (methods run: r²SCAN) used 3.7 vCPU-minutes.", "A calculation may also rest on runs that weren't added for it."]}}